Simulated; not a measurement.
{"formula": "MgZnS2", "space_group": "Pmn2_1", "property": "lattice thermal conductivity", "of": {"temperature_K": 300}, "method": {"name": "the phonons' Boltzmann equation with three-phonon, four-phonon and isotope scattering, and wave-like tunnelling between branches, on forces from r²SCAN", "program": "The DFT code, phono3py 4.13 and FourPhonon 1.3, with our own scripts for the force constants", "known_error": "In our test of r²SCAN near 300 K on 44 crystals that are bonded in three dimensions, it lay typically 13% above single crystals' measured values and 50% above polycrystals', and one in ten was off by a factor of 2."}, "notes": ["Mg and Zn are ordered here on sites with like surroundings, over which a real sample may mix them at random. The conductivity is the ordered model's. Scattering by disorder is left out, so the disordered alloy's may be several times lower, above all where it mixes unlike masses.", "The conductivity is a mean over directions, for the perfect lattice as it is at 0 K, whether or not that survives to this temperature.", "The force constants were fitted to the forces in 178 randomly displaced supercells, with Born charges found by perturbation theory with r²SCAN.", "The strongest bonds set the cubic forces' share, which says little of a loosely held atom.", "The carriers' medians are weighted by the heat that each mode carries, and that of the free path needn't be the product of the other two. These medians follow whichever modes still carry the heat, so more scattering can raise them.", "Branches are counted from the lowest at each wavevector.", "The phonons' mesh has 1,377 wavevectors, and a listed mode's share of the heat is that of all its equivalent wavevectors together. The modes nearest Γ also stand for the longer waves that the mesh misses, so their shares, and those of the lowest frequencies, depend on the mesh.", "Tunnelling between branches is in the conductivity, and is left out of the shares of the heat and of the medians.", "The grains' walls are taken to scatter every phonon. The values by axis within one grain include tunnelling.", "An element's sites are numbered in the order in which the structure lists them.", "Wavevectors q are in the reciprocal axes of the conventional cell.", "The remaining notes are on the crystal's structure and ground state.", "The gap in r²SCAN is typically 20 to 30% too narrow, by our tests."], "structure": {"cell": {"a": 3.906, "b": 6.812, "c": 6.344}, "sites": [["Mg", "2a", 0, 0.0871, 0], ["Zn", "2a", 0, 0.4197, 0.4992], ["S", "2a", 0, 0.0943, 0.6158], ["S", "2a", 0, 0.427, 0.1282]], "relaxed_in": "r²SCAN", "starting_structure": "a calculated one from the Alexandria database"}, "values": {"conductivity_W_per_m_K": 15, "conductivity_by_axis_W_per_m_K": {"a": 17, "b": 12, "c": 15}, "isotopically_pure_conductivity_W_per_m_K": 16, "conductivity_in_100_nm_grains_W_per_m_K": 7.2, "conductivity_by_axis_within_one_100_nm_grain_W_per_m_K": {"a": 8.9, "b": 5.3, "c": 7.4}, "frequency_below_which_heat_is_carried_in_100_nm_grains_cm-1": {"50%": 80, "90%": 152}, "percent_of_heat_by_the_lowest_three_branches_in_100_nm_grains": 55, "lattice_thermal_diffusivity_mm2_per_s": 8.5, "isochoric_heat_capacity_MJ_per_m3_K": 1.75, "heat_carriers": {"median_free_path_nm": 130, "median_speed_km_per_s": 2.7, "median_lifetime_ps": 44, "percent_of_heat_capacity_that_carries_half_the_heat": 1.1}, "frequency_below_which_heat_is_carried_cm-1": {"50%": 53, "90%": 133}, "percent_of_heat_by_frequency_cm-1": {"0 to 20": 8, "20 to 40": 25, "40 to 60": 23, "60 to 80": 16, "80 to 100": 7, "100 to 120": 6, "120 to 140": 6, "140 to 160": 4, "over 160": 4}, "percent_of_heat_by_branch": {"1": 28, "2": 27, "3": 20, "4": 3, "5": 2, "6": 3, "7 to 24": 17}, "modes_that_carry_the_most_heat": [{"branch": 3, "at": "q = (1/17, 0, 0)", "equivalent_wavevectors": 2, "frequency_cm-1": 29, "speed_km_per_s": 5.7, "lifetime_ps": 160, "percent_of_heat": 2.0}, {"branch": 3, "at": "q = (0, 1/9, 0)", "equivalent_wavevectors": 2, "frequency_cm-1": 31, "speed_km_per_s": 5.7, "lifetime_ps": 140, "percent_of_heat": 2.0}, {"branch": 3, "at": "q = (1/17, 1/9, 1/9)", "equivalent_wavevectors": 8, "frequency_cm-1": 53, "speed_km_per_s": 5.3, "lifetime_ps": 47, "percent_of_heat": 1.8}, {"branch": 3, "at": "q = (1/17, 1/9, 0)", "equivalent_wavevectors": 4, "frequency_cm-1": 42, "speed_km_per_s": 5.4, "lifetime_ps": 81, "percent_of_heat": 1.8}, {"branch": 3, "at": "q = (0, 1/9, 1/9)", "equivalent_wavevectors": 4, "frequency_cm-1": 46, "speed_km_per_s": 5.5, "lifetime_ps": 65, "percent_of_heat": 1.6}, {"branch": 3, "at": "q = (0, 0, 1/9)", "equivalent_wavevectors": 2, "frequency_cm-1": 37, "speed_km_per_s": 6.1, "lifetime_ps": 84, "percent_of_heat": 1.6}, {"branch": 3, "at": "q = (1/17, 0, 1/9)", "equivalent_wavevectors": 4, "frequency_cm-1": 43, "speed_km_per_s": 5.5, "lifetime_ps": 64, "percent_of_heat": 1.5}, {"branch": 1, "at": "q = (0, 1/9, 0)", "equivalent_wavevectors": 2, "frequency_cm-1": 15, "speed_km_per_s": 2.7, "lifetime_ps": 440, "percent_of_heat": 1.5}], "heat_capacity_weighted_anharmonic_linewidth_percent_of_frequency": 1.1, "cubic_forces_at_classical_thermal_displacements_percent_of_harmonic": 21, "four_phonon_percent_of_heat_carrying_phonons_scattering": 10, "tunnelling_percent_of_conductivity": 1}, "ground_state": {"method": "r²SCAN", "program": "dft", "energy_above_hull_meV_per_atom": 26, "magnetic_order": "none"}, "notes_on_the_results": {"notes": ["The conductivity would be 11% higher without four-phonon scattering, and 2% lower in the relaxation-time approximation.", "Our own correction for the longest sound waves, which phono3py's mesh samples poorly, gives 11% of the conductivity.", "By the fitted force constants, the lowest optical mode at Γ is 76 cm⁻¹, moving the atoms mostly along a, with 65% of its kinetic energy on Zn and 28% on S (18% on S2 and 10% on S1); and the lowest mode of the waves that double the cell, at q = (0, 1/2, 0), is 51 cm⁻¹, moving the atoms mostly along a, with 71% of its kinetic energy on Zn and 29% on S (29% on S2). A mode can be low because its atoms are heavy, so these shares needn't show which atom is held most loosely.", "A separate calculation of its harmonic spectrum, by frozen waves, found no imaginary mode at its own wavevectors."]}, "run_times": {"this_property": ["Drawing of randomly displaced supercells: 1 s on 4 vCPUs (AMD EPYC).", "r²SCAN single point, 100 runs: from 9 s (24 atoms, 15 k-points) to 23 s (40 atoms, 2×2×2 k-mesh) on 4 vCPUs (AMD EPYC), summing to 27 min.", "r²SCAN single point, 82 runs: from 6 s (40 atoms, 9 k-points) to 20 s (40 atoms, 3×3×3 k-mesh) on 16 vCPUs, summing to 14 min.", "r²SCAN DFPT permittivity and Born charges with their ground state (8 atoms, 54 k-points, further k-points of its own for the field's response): 34 s on 4 vCPUs (AMD EPYC).", "phono3py and FourPhonon, phonon Boltzmann transport with three-phonon scattering and randomly sampled four-phonon processes, after a fit of force constants to given forces (8 atoms, 1,377 three-phonon q-points): 5.8 min on 16 vCPUs (AMD EPYC).", "Together these used 7.0 vCPU-hours."]}}